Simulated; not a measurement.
{"title": "In dissolved in NbAl₃", "series": ["Guests in NbAl₃, on the Al site", "Guests in NbAl₃, on the Nb site", "In in intermetallic compounds, on a host atom's site"], "method": "Plane-wave PAW DFT in our DFT code, in a neutral periodic cell of the ideal crystal, of fixed size, at 0 K, with no zero-point energy or spin–orbit coupling. The learned potential PET-OMat-S 1.0 proposed starting structures, and gives none of the values. r²SCAN relaxed them with quicker settings: a 2×2×2 k-mesh, a smearing of 0.2 eV, coarser grids, larger cores for a host's late metals, and plane waves that fade out around 390 eV. r²SCAN's energies are single points at those structures, on a 6×6×5 mesh (interpolated from a coarser one) with that cutoff at 390 eV and a search for lower electronic and magnetic states, and are extrapolated from a smearing of 0.1 eV to none. PBEsol, RPBE and optB86b-vdW gave single points on the coarse mesh, with spin only where r²SCAN has moments and with those structures stretched to each one's own lattice, and take r²SCAN's correction for the mesh.", "definitions": "A solution energy is that of putting one guest atom in the crystal, and is positive where that costs energy. The guest comes from body-centred tetragonal In. A removed host atom goes to a reservoir at either of two limits. Each is where the host meets that pure element (body-centred cubic Nb; face-centred cubic Al) or, if that comes first, where the other element's vacancies cost nothing. Each method has its own limits, which are named as in r²SCAN. These are outer bounds, which ignore antisites, the host's other compounds and any that the guest would form. A relaxation volume is by how much the defect would swell the crystal at a fixed shape (which the bulk modulus also assumes), from the cell's pressure. The strain energy is roughly what that swelling would take off the solution energy, and hasn't been taken off. A route's highest saddle includes the making of any vacancy, and so is its activation energy in equilibrium, along its easiest direction. Routes and sites that aren't listed aren't compared, and may be lower.", "known_errors": "These solution energies haven't been checked against measurements. In compounds, activation energies were on average 51% off the measured ones, and 9 of 10 were too high. That misses our mark for the values. In tests, a final mesh 1.6 times as dense moved 9 solution energies by 0.03 eV on average (0.9% of their size, and 0.06 eV at most). Cells of twice the size moved 15 solution energies by 0.05 eV on average (1.4% of their size, and 0.19 eV at most). VASP in our DFT code's place moved 9 solution energies by 0.01 eV on average (0.3% of their size, and 0.03 eV at most).", "host": {"name": "NbAl₃", "structure": "TiAl₃ type", "space_group": "I4/mmm (139)", "r²SCAN lattice constants, Å": [3.835, 3.835, 8.579], "r²SCAN bulk modulus, GPa": 136, "supercell": "108 sites, at least 11.5 Å from their images", "formation energy, eV per atom": {"r²SCAN": -0.48, "PBEsol": -0.42, "RPBE": -0.42, "optB86b-vdW": -0.42}, "r²SCAN mean Bader charges, e": {"Nb": -0.58, "Al": 0.19}, "r²SCAN chemical potentials, in eV from the pure elements'": {"Nb-rich": {"Nb": 0.0, "Al": -0.64}, "Al-rich": {"Nb": -1.93, "Al": 0.0}}}, "sites": {"on the Nb site": {"solution energy, eV": {"against pure Nb": {"r²SCAN": 4.38, "PBEsol": 3.93, "RPBE": 4.01, "optB86b-vdW": 4.0}, "Nb-rich": {"r²SCAN": 4.38, "PBEsol": 3.93, "RPBE": 4.01, "optB86b-vdW": 4.0}, "Al-rich": {"r²SCAN": 2.45, "PBEsol": 2.23, "RPBE": 2.34, "optB86b-vdW": 2.32}}, "agreement": "r²SCAN, PBEsol, RPBE and optB86b-vdW put its value against pure Nb from 3.93 to 4.38 eV, a spread of 10% of r²SCAN's value.", "in r²SCAN": {"guest's nearest atoms' distances, Å": {"Al": [2.8, 2.8, 2.8, 2.8, 2.95, 2.95, 2.95, 2.95, 2.96, 2.96, 2.96, 2.96]}, "guest's Bader charge, e": -0.61, "guest's Bader volume, Å³": 22.3, "guest's moment, μB": 0.0, "relaxation volume, Å³": 10.6, "those distances in the perfect crystal, Å": {"Al": [2.71, 2.71, 2.71, 2.71, 2.88, 2.88, 2.88, 2.88, 2.88, 2.88, 2.88, 2.88]}, "guest's distance from the site, Å": 0.01, "largest move of a host atom, Å": 0.09, "strain energy of the fixed cell, eV": 0.03, "atoms around the guest (x y z from it, Å)": "Al -1.98 -1.98 0.00; Al 1.99 -1.98 0.00; Al -1.98 1.99 0.00; Al 1.98 1.98 0.00; Al 0.00 -2.00 2.17; Al 0.00 -2.00 -2.17; Al -2.00 0.00 -2.17; Al -2.00 0.00 2.17; Al 2.01 0.01 -2.17; Al 2.01 0.01 2.17; Al 0.01 2.01 -2.17; Al 0.01 2.01 2.17"}}, "on the Al site": {"solution energy, eV": {"against pure Al": {"r²SCAN": 0.95, "PBEsol": 0.86, "RPBE": 1.08, "optB86b-vdW": 0.96}, "Nb-rich": {"r²SCAN": 0.31, "PBEsol": 0.29, "RPBE": 0.52, "optB86b-vdW": 0.4}, "Al-rich": {"r²SCAN": 0.95, "PBEsol": 0.86, "RPBE": 1.08, "optB86b-vdW": 0.96}}, "agreement": "r²SCAN, PBEsol, RPBE and optB86b-vdW put its value against pure Al from 0.86 to 1.08 eV, a spread of 23% of r²SCAN's value.", "in r²SCAN": {"guest's nearest atoms' distances, Å": {"Al": [2.77, 2.77, 2.77, 2.77, 2.93, 2.93, 2.93, 2.93], "Nb": [2.92, 2.92, 2.92, 2.92]}, "guest's Bader charge, e": -0.86, "guest's Bader volume, Å³": 21.6, "guest's moment, μB": 0.0, "relaxation volume, Å³": 6.4, "those distances in the perfect crystal, Å": {"Al": [2.71, 2.71, 2.71, 2.71, 2.88, 2.88, 2.88, 2.88], "Nb": [2.88, 2.88, 2.88, 2.88]}, "guest's distance from the site, Å": 0.0, "largest move of a host atom, Å": 0.07, "strain energy of the fixed cell, eV": 0.01, "atoms around the guest (x y z from it, Å)": "Al -1.96 1.95 0.00; Al 1.96 1.95 0.00; Al -1.96 -1.96 0.00; Al 1.96 -1.96 0.00; Nb -1.94 0.00 -2.18; Nb 1.94 0.00 -2.18; Nb 0.00 1.94 2.18; Nb 0.00 -1.94 2.18; Al 0.00 1.93 -2.20; Al 0.00 -1.93 -2.21; Al 1.93 0.00 2.21; Al -1.93 0.00 2.21", "each Wyckoff site's energy over the lowest, with the quicker settings, eV": [["2b", 0.2], ["4d", 0.0]]}}}, "compared": {"Nb-rich": {"lowest of these sites": {"r²SCAN": "Al site", "PBEsol": "Al site", "RPBE": "Al site", "optB86b-vdW": "Al site"}, "each route's highest saddle over the guest on its lowest site, eV": {"by Al vacancies": {"r²SCAN": 2.66, "PBEsol": 2.44, "RPBE": 2.22, "optB86b-vdW": 2.3}}}, "Al-rich": {"lowest of these sites": {"r²SCAN": "Al site", "PBEsol": "Al site", "RPBE": "Al site", "optB86b-vdW": "Al site"}, "each route's highest saddle over the guest on its lowest site, eV": {"by Al vacancies": {"r²SCAN": 3.3, "PBEsol": 3.01, "RPBE": 2.78, "optB86b-vdW": 2.86}}}}, "run_times": ["r²SCAN relaxation of the perfect supercell, in our DFT code (108 atoms): 38 s on 16 vCPUs (AMD EPYC).", "r²SCAN single points at the full cutoff, on the fine mesh with a search for lower electronic states, and on the coarse mesh, in our DFT code, 3 runs (108 atoms): 23 to 27 s each on one H100.", "single points in PBEsol, RPBE, optB86b-vdW, in our DFT code, 3 runs (108 atoms): 12 to 13 s each on one H100.", "relaxations of a reference crystal or molecule in each functional, in our DFT code, 8 runs (1 to 4 atoms): 5 to 50 s each on 8 vCPUs (AMD EPYC, Intel Xeon).", "a search for single sites' forms with the learned potential PET-OMat-S 1.0, which only proposes structures, 2 runs (108 atoms): 59 to 70 s each on 4 vCPUs (AMD EPYC).", "r²SCAN relaxations of one site, in our DFT code, 2 runs (108 atoms): 50 to 65 s each on 8 vCPUs (AMD EPYC 9755)."]}